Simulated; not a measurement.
{"material": "Fm-3m ThSe(100) on Cmcm FeAl₆(100)", "family": "joints between two conductors", "design": {"substrate": "FeAl6", "film": "ThSe", "fit": 1}, "method": "One abrupt interface between two stoichiometric slabs in vacuum, at 0 K, with the film strained to the substrate. Indices are on the axes of each space group's standard setting. Each crystal was relaxed beforehand in r²SCAN+rVV10 in VASP. The learned potential PET-MAD ranked its faces and endings, and with D3 chose the arrangement, and but for magnetic metals and some other magnets set the film's thinning and inner displacements and each slab's far face, which DFT holds as they are. r²SCAN+rVV10 in our DFT code (PAW, 480 eV, dipole correction) relaxed up to 6 Å on each side of the interface, and the same atoms of each slab alone, for up to three pairs of endings. The values are those of the pair with the highest work of separation less the cost of its two cuts, which is the potential's less what the bare slabs gain in DFT.", "check_against_measurements": {"summary": "The works were compared with published values for 30 pairs. The 6 pairs of solid elements, whose values rest on estimated surface energies, were 0.27 J/m² off (root mean square), but the 24 of a metal on a carbide, nitride or boride, mostly measured as liquid drops and then raised by 28% (the median by which the solid metals' calculated surface energies exceed their liquids' measured surface tensions), were 1.3 J/m² too high on average, and their differences hardly beat predicting none (1.15 against 1.26 J/m²). The work functions of 41 faces, nearly all of elements, were 0.31 eV off, and 0.11 eV too low on average. Works between other compounds, and the distance, are unchecked. About a fifth of the library was added after this comparison: most of its magnets, ordered alloys and semimetals, every crystal of over 24 atoms, and those with Pr, Nd or a noble gas.", "properties": {"work of separation": {"bar": "missed, with an error in a change of 1.18 J/m², against a bar of 0.45 and 1.44 for predicting no change", "least_change_taken_as_resolved": "1.45 J/m²"}, "contact potential": {"bar": "missed, with an error in a change of 0.41 eV, against a bar of 0.30 and 0.82 for predicting no change", "least_change_taken_as_resolved": "0.45 eV"}}}, "warnings": ["Nothing tests how far the two crystals would react in time, or whether this interface could be grown. Other faces, endings or oxygen contents can give very different values."], "caution": "Some of these results are doubtful; see the notes after them.", "substrate": {"formula": "FeAl6", "space_group": "Cmcm", "lattice_lengths_A": [7.368, 6.39, 8.665], "face": "(100)", "cells_in_the_ending": 1, "outer_planes_before_relaxing": "Al₄, Fe₂Al₄ at 1.3 Å, Al₄ at 2.7 Å", "on_the_relaxed_bare_face": "each element's outermost atom lies at a depth of 0.0 Å for Al and 1.3 Å for Fe", "bare_work_function_eV": 3.97}, "film": {"formula": "ThSe", "space_group": "Fm-3m", "lattice_lengths_A": [5.926, 5.926, 5.926], "face": "(100)", "cells_in_the_ending": 1, "outer_planes_before_relaxing": "ThSe, ThSe at 3.0 Å", "on_the_relaxed_bare_face": "each element's outermost atom lies at a depth of 0.0 Å for Se and 0.5 Å for Th", "note": "The lattice lengths are the unstrained crystal's, and the bare levels the strained film's.", "bare_work_function_eV": 2.61}, "fit": "6 cells of ThSe(100) on 2 of FeAl₆(100), with [011] along [001], in 110.7 Å² and 160 atoms; the film is strained by +3.4% and +1.7% in the plane and −0.7% along its normal", "values": {"work_of_separation_J_per_m2": 1.52, "shortest_distance_across_A": 2.63, "contact_potential_eV": -1.36}, "standard_errors": {}, "definitions": {"work_of_separation_J_per_m2": "The energy to part the interface into two relaxed slabs, with the film still strained.", "shortest_distance_across_A": "The shortest distance between an atom of the substrate and one of the film.", "contact_potential_eV": "The film's work function less the substrate's, on the bare faces that join."}, "search": ["the learned potential PET-MAD, with D3's dispersion, relaxed 32 placings, and has a work of separation of 1.53 J/m² for this one", "FeAl₆ ends, before relaxing and in one cell of its face, in Al₄, Fe₂Al₄ at 1.3 Å, Al₄ at 2.7 Å", "ThSe ends, before relaxing and in one cell of its face, in ThSe, ThSe at 3.0 Å"], "other_endings": [], "bonding": "shortest distance across 2.63 Å (Se–Al, the film's atom first); contacts within 1.17 times their covalent radii and 0.7 Å of both atoms' shortest: Se–Al 1.8 per nm² at 2.63 Å, Th–Al 16.3 per nm² at 3.04–3.41 Å, Th–Fe 3.6 per nm² at 3.55–3.64 Å", "structure": {"cell_A": [[0.0, 8.665, 0.0], [-12.78, 0.0, 0.0], [0.0, 0.0, 38.4]], "symbols": "Al Al Al Al Fe Fe Al Al Al Al Al Al Al Al Al Al Al Al Fe Fe Al Al Al Al Al Al Al Al Al Al Al Al Fe Fe Al Al Al Al Al Al Al Al Al Al Al Al Fe Fe Al Al Al Al Al Al Al Al Al Al Al Al Fe Fe Al Al Al Al Al Al Al Al Al Al Al Al Fe Fe Al Al Al Al Al Al Al Al Al Al Al Al Fe Fe Al Al Al Al Al Al Al Al Al Al Al Al Fe Fe Al Al Al Al Al Al Al Al Th Se Th Se Th Se Th Se Th Se Th Se Th Se Th Se Th Se Th Se Th Se Th Se Th Se Th Se Th Se Th Se Th Se Th Se Th Se Th Se Th Se Th Se Th Se Th Se", "substrate_atoms": 112, "positions_from_the_learned_potential_A": [[-1.4, 6.5, 6.64], [-4.99, 2.16, 6.63], [-3.19, 0.0, 6.57], [-3.2, 4.34, 6.58], [-2.9, 2.17, 7.91], [-3.49, 6.5, 7.91], [-0.89, 0.89, 7.57], [-5.5, 7.77, 7.57], [-5.51, 5.22, 7.57], [-0.89, 3.44, 7.57], [-3.2, 8.66, 9.13], [-3.2, 4.33, 9.13], [-5.01, 2.17, 9.24], [-1.38, 6.5, 9.24], [-4.58, 6.5, 10.12], [-1.81, 2.16, 10.12], [-6.39, 8.66, 10.17], [-6.39, 4.33, 10.17], [-6.15, 2.17, 11.51], [-0.24, 6.5, 11.51], [-4.14, 0.85, 11.51], [-2.25, 7.81, 11.51], [-2.25, 5.19, 11.51], [-4.14, 3.48, 11.51], [-6.39, 0.0, 12.81], [-6.39, 4.33, 12.81], [-1.86, 2.17, 12.85], [-4.53, 6.5, 12.85], [-1.33, 6.5, 13.85], [-5.06, 2.17, 13.85], [-3.2, 0.0, 13.89], [-3.2, 4.33, 13.89], [-2.93, 2.21, 15.2], [-3.45, 6.51, 15.12], [-0.98, 0.82, 15.23], [-5.49, 7.75, 15.13], [-5.41, 5.12, 15.21], [-0.88, 3.43, 15.17], [-3.41, 0.11, 16.48], [-2.99, 4.44, 16.45], [-5.03, 2.39, 16.56], [-1.4, 6.74, 16.56], [-4.59, 6.45, 17.4], [-1.85, 2.12, 17.55], [-6.06, 0.1, 17.58], [-6.71, 4.43, 17.58], [-6.08, 2.27, 18.83], [-0.35, 6.78, 18.84], [-3.94, 1.41, 19.88], [-2.52, 8.0, 18.87], [-2.27, 5.4, 18.96], [-4.22, 3.75, 18.75], [-6.34, 0.05, 20.12], [-6.45, 4.38, 20.11], [-1.7, 3.01, 20.03], [-4.55, 6.52, 19.98], [-7.79, 6.5, 6.64], [-11.38, 2.16, 6.63], [-9.58, 0.0, 6.57], [-9.59, 4.34, 6.58], [-9.3, 2.17, 7.91], [-9.88, 6.5, 7.91], [-7.28, 0.89, 7.57], [-11.89, 7.77, 7.57], [-11.9, 5.22, 7.57], [-7.28, 3.44, 7.57], [-9.59, 8.66, 9.13], [-9.59, 4.33, 9.13], [-11.4, 2.17, 9.24], [-7.77, 6.5, 9.24], [-10.97, 6.5, 10.12], [-8.2, 2.16, 10.12], [-12.78, 8.66, 10.17], [-0.0, 4.33, 10.17], [-12.54, 2.17, 11.51], [-6.63, 6.5, 11.51], [-10.53, 0.85, 11.51], [-8.64, 7.81, 11.51], [-8.64, 5.19, 11.51], [-10.53, 3.48, 11.51], [0.0, 0.0, 12.81], [0.0, 4.33, 12.81], [-8.25, 2.17, 12.85], [-10.92, 6.5, 12.85], [-7.72, 6.5, 13.85], [-11.45, 2.17, 13.85], [-9.59, 0.0, 13.89], [-9.59, 4.33, 13.89], [-9.33, 2.18, 15.12], [-9.84, 6.54, 15.2], [-7.37, 0.78, 15.21], [-11.9, 7.76, 15.17], [-11.8, 5.15, 15.23], [-7.29, 3.41, 15.13], [-9.79, 0.11, 16.45], [-9.37, 4.44, 16.48], [-11.38, 2.41, 16.56], [-7.75, 6.72, 16.56], [-10.92, 6.45, 17.55], [-8.2, 2.12, 17.4], [-12.63, 0.14, 17.59], [-0.14, 4.47, 17.59], [-12.42, 2.45, 18.85], [-6.7, 6.6, 18.83], [-10.51, 1.07, 18.96], [-8.56, 8.09, 18.76], [-8.84, 5.74, 19.88], [-10.25, 3.67, 18.87], [-0.49, 0.49, 20.13], [-12.29, 4.83, 20.13], [-8.23, 2.18, 19.98], [-11.07, 7.34, 20.02], [-8.48, 8.35, 31.32], [-10.61, 6.2, 31.83], [-10.65, 6.57, 28.77], [-8.52, 0.08, 28.53], [-8.47, 0.12, 25.65], [-10.7, 6.84, 25.78], [-10.5, 6.29, 22.84], [-8.65, 0.08, 22.76], [-4.22, 8.35, 31.32], [-6.35, 6.2, 31.83], [-6.39, 6.57, 28.77], [-4.26, 0.08, 28.53], [-4.08, 0.22, 25.65], [-6.35, 6.64, 25.58], [-6.59, 6.47, 22.35], [-4.24, 8.39, 22.82], [-12.74, 8.35, 31.32], [-2.09, 6.2, 31.83], [-2.13, 6.57, 28.77], [-12.78, 0.08, 28.53], [-0.19, 0.18, 25.65], [-2.11, 6.54, 25.55], [-1.99, 6.57, 21.77], [-12.66, 8.62, 22.75], [-8.48, 4.02, 31.32], [-10.61, 1.86, 31.83], [-10.65, 2.24, 28.77], [-8.52, 4.41, 28.53], [-8.7, 4.54, 25.65], [-10.67, 2.2, 25.55], [-10.8, 2.24, 21.76], [-8.55, 4.06, 22.81], [-4.22, 4.02, 31.32], [-6.35, 1.86, 31.83], [-6.39, 2.24, 28.77], [-4.26, 4.41, 28.53], [-4.3, 4.45, 25.65], [-6.42, 2.31, 25.58], [-6.21, 2.14, 22.36], [-4.13, 4.42, 22.75], [-12.74, 4.02, 31.32], [-2.09, 1.86, 31.83], [-2.13, 2.24, 28.77], [-12.78, 4.41, 28.53], [-12.57, 4.53, 25.65], [-2.06, 2.5, 25.78], [-2.29, 1.95, 22.84], [-0.12, 4.28, 22.75]], "relaxed_positions_A": [[-1.4, 6.5, 6.64], [-4.99, 2.16, 6.63], [-3.19, 0.0, 6.57], [-3.2, 4.34, 6.58], [-2.9, 2.17, 7.91], [-3.49, 6.5, 7.91], [-0.89, 0.89, 7.57], [-5.5, 7.77, 7.57], [-5.51, 5.22, 7.57], [-0.89, 3.44, 7.57], [-3.2, 8.66, 9.13], [-3.2, 4.33, 9.13], [-5.01, 2.17, 9.24], [-1.38, 6.5, 9.24], [-4.58, 6.5, 10.12], [-1.81, 2.16, 10.12], [-6.39, 8.66, 10.17], [-6.39, 4.33, 10.17], [-6.15, 2.17, 11.51], [-0.24, 6.5, 11.51], [-4.14, 0.85, 11.51], [-2.25, 7.81, 11.51], [-2.25, 5.19, 11.51], [-4.14, 3.48, 11.51], [-6.39, 0.0, 12.81], [-6.39, 4.33, 12.81], [-1.86, 2.17, 12.85], [-4.53, 6.5, 12.85], [-1.33, 6.5, 13.85], [-5.06, 2.17, 13.85], [-3.2, 0.0, 13.89], [-3.2, 4.33, 13.89], [-2.95, 2.19, 15.2], [-3.44, 6.51, 15.15], [-0.97, 0.82, 15.22], [-5.49, 7.75, 15.17], [-5.42, 5.13, 15.22], [-0.9, 3.42, 15.17], [-3.39, 0.08, 16.53], [-3.02, 4.41, 16.49], [-5.03, 2.34, 16.58], [-1.43, 6.7, 16.61], [-4.58, 6.44, 17.43], [-1.81, 2.09, 17.49], [-6.11, 0.07, 17.62], [-6.67, 4.41, 17.62], [-6.09, 2.24, 18.86], [-0.34, 6.72, 18.88], [-4.04, 1.32, 20.01], [-2.46, 8.02, 18.95], [-2.29, 5.37, 19.05], [-4.15, 3.63, 18.78], [-6.42, 0.01, 20.17], [-6.36, 4.34, 20.17], [-1.77, 2.74, 20.0], [-4.54, 6.56, 20.01], [-7.79, 6.5, 6.64], [-11.38, 2.16, 6.63], [-9.58, 0.0, 6.57], [-9.59, 4.34, 6.58], [-9.3, 2.17, 7.91], [-9.88, 6.5, 7.91], [-7.28, 0.89, 7.57], [-11.89, 7.77, 7.57], [-11.9, 5.22, 7.57], [-7.28, 3.44, 7.57], [-9.59, 8.66, 9.13], [-9.59, 4.33, 9.13], [-11.4, 2.17, 9.24], [-7.77, 6.5, 9.24], [-10.97, 6.5, 10.12], [-8.2, 2.16, 10.12], [-12.78, 8.66, 10.17], [-0.0, 4.33, 10.17], [-12.54, 2.17, 11.51], [-6.63, 6.5, 11.51], [-10.53, 0.85, 11.51], [-8.64, 7.81, 11.51], [-8.64, 5.19, 11.51], [-10.53, 3.48, 11.51], [0.0, 0.0, 12.81], [0.0, 4.33, 12.81], [-8.25, 2.17, 12.85], [-10.92, 6.5, 12.85], [-7.72, 6.5, 13.85], [-11.45, 2.17, 13.85], [-9.59, 0.0, 13.89], [-9.59, 4.33, 13.89], [-9.34, 2.18, 15.15], [-9.83, 6.52, 15.2], [-7.36, 0.8, 15.22], [-11.88, 7.76, 15.17], [-11.81, 5.15, 15.22], [-7.29, 3.42, 15.17], [-9.76, 0.08, 16.49], [-9.39, 4.41, 16.53], [-11.35, 2.37, 16.61], [-7.75, 6.67, 16.58], [-10.97, 6.42, 17.49], [-8.2, 2.1, 17.43], [-12.63, 0.1, 17.58], [-0.15, 4.43, 17.58], [-12.44, 2.38, 18.89], [-6.69, 6.57, 18.86], [-10.49, 1.04, 19.05], [-8.63, 7.96, 18.78], [-8.74, 5.65, 20.01], [-10.32, 3.68, 18.95], [-0.24, 0.33, 20.15], [-12.54, 4.67, 20.15], [-8.24, 2.23, 20.01], [-11.01, 7.07, 20.0], [-8.46, 8.07, 31.34], [-10.59, 5.91, 31.85], [-10.62, 6.29, 28.79], [-8.49, -0.2, 28.55], [-8.52, -0.12, 25.66], [-10.75, 6.62, 25.83], [-10.46, 6.28, 22.88], [-8.62, 0.02, 22.76], [-4.2, 8.07, 31.34], [-6.33, 5.91, 31.85], [-6.36, 6.29, 28.79], [-4.23, -0.2, 28.55], [-4.11, 0.13, 25.67], [-6.3, 6.48, 25.66], [-6.55, 6.41, 22.49], [-4.28, 8.38, 22.84], [-12.72, 8.07, 31.34], [-2.07, 5.91, 31.85], [-2.1, 6.29, 28.79], [-12.75, -0.2, 28.55], [-0.13, 0.04, 25.68], [-2.13, 6.42, 25.59], [-2.09, 6.5, 21.98], [-12.7, 8.56, 22.73], [-8.46, 3.74, 31.34], [-10.59, 1.58, 31.85], [-10.62, 1.95, 28.79], [-8.49, 4.13, 28.55], [-8.66, 4.46, 25.67], [-10.64, 2.09, 25.59], [-10.7, 2.17, 21.97], [-8.51, 4.04, 22.84], [-4.2, 3.74, 31.34], [-6.33, 1.58, 31.85], [-6.36, 1.95, 28.79], [-4.23, 4.13, 28.55], [-4.26, 4.21, 25.66], [-6.48, 2.15, 25.66], [-6.23, 2.08, 22.49], [-4.17, 4.36, 22.76], [-12.72, 3.74, 31.34], [-2.07, 1.58, 31.85], [-2.1, 1.95, 28.79], [-12.75, 4.13, 28.55], [-12.64, 4.37, 25.68], [-2.02, 2.29, 25.83], [-2.32, 1.95, 22.89], [-0.08, 4.23, 22.73]], "largest_force_eV_per_A": 0.051}, "notes_on_the_results": {"warnings": ["The joined cell has rearranged, moving an atom of Al in FeAl₆ by 1.2 Å, and another search could end elsewhere."]}, "run_times": ["structure search with the learned potential PET-MAD and D3 (160 atoms): 454 s on 16 vCPUs (AMD EPYC).", "r²SCAN+rVV10 relaxation of a slab in our DFT code, 3 runs (48 to 160 atoms): 115 to 785 s each on 16 vCPUs (Intel Xeon).", "r²SCAN+rVV10 single point of a slab in our DFT code, 3 runs (48 to 160 atoms): 94 to 359 s each on 16 vCPUs (Intel Xeon)."]}